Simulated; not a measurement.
{"formula": "CaNiH4", "space_group": "Cmcm", "property": "magnetic ground state among collinear orders", "method": {"name": "r²SCAN", "program": "dft", "known_error": "On metals of V to Ni other than oxides and halides in our tests, it told rightly whether a magnet has a net moment or is an antiferromagnet in 82 of 96, made strong magnets' net moments 14% too large on average, and gave moments to 13 of 22 that have no magnetic order. Its competing phases and elements may have used any of our builds. Put on one zero, their energies agreed within 0.13 meV per atom in nine of ten, but about one magnetic run in fifty ended in another state."}, "notes": ["The moments are spins alone, and a site's is that within a sphere whose radius is about 0.4 of its atom's shortest bond.", "Plain r²SCAN's moments in the antiferromagnetic metals that we tested were about right where the measured ones are large, but 1 to 2 μB too high where those are about 2 μB or less. Plain r²SCAN also gives moments, small or large, to many metals that have no magnetic order."], "caution": "Some of these results are doubtful; see the notes after them.", "values": {"magnetic_order": "antiferromagnetic", "kind_of_order_is_decided_in_this_method": true, "net_moment_μB_per_formula_unit": 0.0, "site_moments_μB": {"Ni": [0.73, -0.73]}, "list_of_orders": [{"order": "the ground state's order (spins opposed in all of the Ni–Ni pairs at 3.27 Å and all at 3.53 Å)", "energy_meV_per_magnetic_atom": -63}, {"order": "spins opposed in half of the Ni–Ni pairs at 3.27 Å and all at 3.53 Å (0.5 μB on Ni)", "energy_meV_per_magnetic_atom": -11.3}, {"order": "spins opposed in none of the Ni–Ni pairs at 3.27 Å and all at 3.53 Å (0.3 μB on Ni)", "energy_meV_per_magnetic_atom": -0.4}, {"order": "no moments", "energy_meV_per_magnetic_atom": 0}]}, "structure": {"cell": {"a": 3.525, "b": 11.943, "c": 4.864}, "sites": [["Ca", "4c", 0, 0.3637, 0.25], ["Ni", "4c", 0, 0.0935, 0.25], ["H", "4a", 0, 0, 0], ["H", "4c", 0, 0.5874, 0.25], ["H", "8f", 0, 0.1857, 0.0167]], "relaxed_in": "r²SCAN", "starting_structure": "a calculated one from the Alexandria database"}, "ground_state": {"method": "r²SCAN", "program": "dft", "energy_above_hull_meV_per_atom": 0}, "notes_on_the_results": {"notes": ["By their coarse meshes of k-points, the list's energies can be several meV off.", "Spins are opposed in all of the Ni–Ni pairs at 3.30 Å and in all at 3.53 Å. The spins form alternating (112) layers, 2.0 Å apart.", "This is the lowest state found from 11 collinear starts. The list's distances and energies, per Ni, are from rougher runs with fewer k-points, on the structure relaxed from parallel spins. With the two compared states relaxed and with the full k-points, this state lies 73 meV per Ni below the state without moments."]}}